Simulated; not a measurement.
{"formula": "Na3Ga(HPO4)(PO4)(OH)", "space_group": "C2/m", "property": "Seebeck coefficient against doping and temperature", "of": {"carriers": "electrons"}, "method": {"name": "Boltzmann equation at a constant relaxation time, on HSE06's bands with spin–orbit coupling, as our own script fitted them to its levels and r²SCAN's", "program": "The DFT code and BoltzTraP2 26.3.1", "known_error": "In our only tests with gaps over 1 eV in r²SCAN, on three oxides and TiCoSb, whose gaps reach 2.2 eV, it fell short of all 14 measured coefficients, typically by a third."}, "notes": ["BoltzTraP2 interpolated the bands from 93 k-points that symmetry leaves distinct, and misses further points near the edges by about 1 meV.", "Each mass is that of one parabolic band with as many electrons and the same conductivity or Seebeck coefficient.", "The values without an axis are for grains of all orientations side by side. In so low a symmetry the axes are the conductivity's principal ones, which are found anew at each doping and temperature.", "While one sign of carrier conducts, the coefficient depends on how the relaxation time changes with energy, and not on its length. The second set of values has scattering in proportion to the density of states, which in doped crystals missed measurements by more, nearly always falling short, and sometimes had the wrong sign.", "The highest power factor is sought among the dopings of 10¹⁷ to 10²¹ per cm³ that give the coefficient the carriers' own sign, and leave the Fermi level within 0.5 eV of the gap.", "Doping only moves the Fermi level in the static crystal's bands, which is crude at 10²¹ per cm³. Phonon drag and polarons are left out, and whether the crystal can be so doped or so heated isn't calculated.", "The remaining notes are on the crystal's structure and ground state.", "The gap in r²SCAN is typically 20 to 30% too narrow, by our tests."], "caution": "Some of these results are doubtful; see the notes after them.", "structure": {"cell": {"a": 15.384, "b": 7.151, "c": 7.031, "beta": 96.48}, "sites": [["Na", "4e", 0.25, 0.25, 0], ["Na", "4h", 0, 0.2358, 0.5], ["Na", "4i", 0.3873, 0, 0.789], ["Ga", "4f", 0.25, 0.25, 0.5], ["H", "4i", 0.0588, 0, 0.893], ["H", "4i", 0.189, 0, 0.6827], ["P", "4i", 0.1188, 0, 0.2015], ["P", "4i", 0.3799, 0, 0.2743], ["O", "4i", 0.0269, 0, 0.2605], ["O", "4i", 0.117, 0, 0.974], ["O", "4i", 0.2411, 0, 0.6179], ["O", "4i", 0.3332, 0, 0.072], ["O", "4i", 0.4786, 0, 0.2829], ["O", "8j", 0.147, 0.3227, 0.6148], ["O", "8j", 0.17, 0.178, 0.2648]], "relaxed_in": "r²SCAN", "starting_structure": "a calculated one from the Materials Project"}, "values": {"net_doping_per_cm3": [1e+18, 1e+19, 1e+20, 1e+21], "seebeck_coefficient_microvolt_per_K": {"300 K": [-402, -212, -68, null], "600 K": [-492, -297, -123, null], "900 K": [-545, -348, -165, null]}, "seebeck_coefficient_with_scattering_by_density_of_states_microvolt_per_K": {"300 K": [-353, -169, -44, null], "600 K": [-444, -250, -87, null], "900 K": [-496, -300, -123, null]}, "seebeck_coefficient_by_axis_microvolt_per_K": {"best conducting": {"300 K": [-402, -211, -68, null], "600 K": [-492, -297, -123, null], "900 K": [-546, -349, -165, null]}, "second": {"300 K": [-402, -212, -68, null], "600 K": [-492, -297, -123, null], "900 K": [-546, -349, -165, null]}, "third": {"300 K": [-402, -212, -67, null], "600 K": [-492, -296, -122, null], "900 K": [-545, -348, -164, null]}}, "conductivity_over_relaxation_time_1e18_per_ohm_m_s": {"300 K": [0.057, 0.56, 5.5, null], "600 K": [0.055, 0.55, 5.4, null], "900 K": [0.054, 0.54, 5.3, null]}, "conductivity_over_relaxation_time_by_axis_1e18_per_ohm_m_s": {"best conducting": {"300 K": [0.058, 0.58, 5.6, null], "600 K": [0.057, 0.57, 5.6, null], "900 K": [0.056, 0.56, 5.5, null]}, "second": {"300 K": [0.058, 0.57, 5.6, null], "600 K": [0.056, 0.56, 5.5, null], "900 K": [0.055, 0.55, 5.4, null]}, "third": {"300 K": [0.054, 0.53, 5.2, null], "600 K": [0.052, 0.52, 5.1, null], "900 K": [0.051, 0.51, 5.0, null]}}, "fermi_level_above_the_conduction_band_bottom_eV": {"300 K": [-0.06, 0.01, 0.15, null], "600 K": [-0.17, -0.04, 0.14, null], "900 K": [-0.3, -0.11, 0.11, null]}, "conductivity_mass_in_electron_masses": {"300 K": [0.5, 0.5, 0.52, null], "600 K": [0.51, 0.51, 0.52, null], "900 K": [0.52, 0.52, 0.53, null]}, "seebeck_mass_in_electron_masses": {"300 K": [0.49, 0.49, 0.5, null], "600 K": [0.49, 0.5, 0.5, null], "900 K": [0.5, 0.5, 0.5, null]}, "highest_power_factor_over_relaxation_time_1e10_W_per_m_K2_s": {"300 K": 2.9, "600 K": 8.1, "900 K": 15}, "doping_at_that_power_factor_per_cm3": {"300 K": 3e+19, "600 K": 8e+19, "900 K": 2e+20}, "seebeck_coefficient_at_that_power_factor_microvolt_per_K": {"300 K": -129, "600 K": -135, "900 K": -133}, "gap_of_these_bands_eV": 6.09}, "ground_state": {"method": "r²SCAN", "program": "dft", "energy_above_hull_meV_per_atom": 0, "magnetic_order": "none"}, "notes_on_the_results": {"notes": ["The bands are r²SCAN's, corrected by a fit to HSE06's own levels at 36 k-points. Near the edges the fit misses a point that is left out of it by about 1 meV, on average.", "The bands have a gap of 6.09 eV, against a gap of 4.92 eV in r²SCAN with spin–orbit coupling.", "Within 0.3 eV of their bottom, the conduction bands have minima at Γ (one valley).", "A null Seebeck coefficient at one doping is where the Fermi level would lie over 0.5 eV beyond the gap, which wasn't calculated."]}, "run_times": {"this_property": ["r²SCAN+SOC single point with band energies, 5 runs (34 atoms, 36 k-points): from 22 s (bands at 41 k-points) to 60 s (bands at 37 k-points) on 16 vCPUs, summing to 3.5 min.", "Gaussian-process model of a hybrid's correction to the bands, 3 runs: 1 s each on 4 vCPUs (AMD EPYC), summing to 3 s.", "HSE06+SOC single point with band energies, 5 runs (34 atoms, 15 k-points, bands at 6 k-points, light settings): 2.1 to 3.1 min each on 32 vCPUs (Intel Xeon), summing to 12 min.", "BoltzTraP2, band interpolation and Boltzmann transport (34 atoms, 10 bands, 93 irreducible k-points): 5 s on 4 vCPUs (AMD EPYC).", "BoltzTraP2, band interpolation and search for valleys (34 atoms, 10 bands, 93 irreducible k-points): 2 s on 4 vCPUs (AMD EPYC).", "Together these used 7.4 vCPU-hours."]}}